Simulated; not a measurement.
{"formula": "CuAu3", "space_group": "Pm-3m", "property": "surface energy and work function", "of": {"face": "(1 1 1)", "termination": "CuAu3, with CuAu3 at 2.32 Å beneath it as cut"}, "method": {"name": "r²SCAN on a slab", "program": "dft", "known_error": "In our r²SCAN tests, work functions were 0.2 eV too low on average and up to 0.7 (37 faces of 16 crystals), and five elements' mean surface energies within 21% of measurement; compounds' are untested."}, "notes": ["The surface stress is rough: in our test on one face of a metal, it went from 0.8 to 1.9 N/m with the mesh and the thickness.", "The cut breaks 21.5 Au–Au (2.84 Å) and 21.5 Cu–Au (2.84 Å) bonds per nm², for the two new faces together.", "The slab is bare and stoichiometric. A learned potential (PET-OMat) chose its cut and starting positions, from which r²SCAN relaxed it. A reconstruction may have been missed, and no other thickness was tried.", "The values leave out spin–orbit coupling.", "The remaining notes are on the crystal's structure and ground state.", "A real form can lie above another if it is made at high pressure or temperature. DFT can also misrank two forms, as r²SCAN puts rutile above anatase, and hcp Co above bcc."], "caution": "The crystal's structure or ground state is in some doubt; see the notes after the results.", "values": {"surface_energy_J_per_m2": 0.99, "work_function_eV": 5.06, "tensile_surface_stress_averaged_over_directions_N_per_m": 2.9, "outer_atoms_move_out_from_slab_middle_A": {"Cu": -0.14, "Au": 0.04}}, "structure": {"cell": {"a": 4.01}, "sites": [["Cu", "1a", 0, 0, 0], ["Au", "3c", 0, 0.5, 0.5]], "relaxed_in": "r²SCAN", "starting_structure": "a measured one from the Crystallography Open Database", "slab": {"atoms": 28, "thickness_A": 16.2, "surface_cell": {"a": 5.67, "b": 5.67, "gamma": 60.0}}}, "ground_state": {"method": "r²SCAN", "program": "dft", "energy_above_hull_meV_per_atom": 13, "magnetic_order": "none"}, "notes_on_the_results": {"notes": ["The remaining notes are on the crystal's structure and ground state.", "Another structure of this formula, one from Alexandria in space group P4/mmm, lies 10 meV per atom below the crystal."]}, "run_times": {"this_property": ["The learned potential PET-OMat, screening and relaxations of candidate slabs, 3 runs (at most 112 atoms): from 23 s (1 face) to 93 s (8 faces) on 16 vCPUs, summing to 2.6 min.", "r²SCAN relaxation in a fixed cell, 6 runs (cell with vacuum): from 46 s (28 atoms, 49 k-points, 4 steps) to 12 min (48 atoms, 35 k-points, 4 steps) on 16 vCPUs, summing to 25 min.", "r²SCAN single point, 5 runs (cell with vacuum): from 30 s (28 atoms, 100 k-points) to 4.7 min (48 atoms, 70 k-points) on 16 vCPUs, summing to 12 min.", "r²SCAN single point, 6 runs: from 11 s (4 atoms, 3,332 k-points) to 86 s (4 atoms, 3,220 k-points) on 4 vCPUs, summing to 4.5 min.", "Together these used 11 vCPU-hours.", "These runs were for 6 cuts of its faces together."]}}